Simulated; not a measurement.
{"formula": "CeHf2MoO8", "space_group": "Cmmm", "property": "Bader charges", "method": {"name": "r²SCAN+U (U = 1 eV on Ce and 2.7 eV on Mo), with Bader's analysis of the density", "program": "our DFT code", "known_error": "In our tests on over 100 crystals, our DFT code's and VASP's mean charges of an element differed by 0.01 e in the median, and by about 0.3 e at most, in perchlorates, where our DFT code's match a calculation with all the electrons."}, "notes": ["Sites are numbered by element in the order of the structure's list, and are given only where an element's atoms differ by 0.05 e or more.", "A Bader charge is not an oxidation state: in a salt it's usually smaller, and in an alloy it also counts how the atoms share the space.", "Our own script averages the atoms' charges, and gives any maximum of the density on a bond between two like atoms of a non-metal or metalloid to those atoms.", "The values leave out spin–orbit coupling.", "The remaining notes are on the crystal's structure and ground state.", "The gap in r²SCAN+U may be too narrow, but a U on Mo or W can also open a gap in a crystal that is really a metal.", "r²SCAN+U can choose the wrong magnetic order, or give one to a crystal that really has none."], "structure": {"cell": {"a": 6.911, "b": 6.924, "c": 6.557}, "sites": [["Ce", "2a", 0, 0, 0], ["Hf", "4l", 0, 0.5, 0.2564], ["Mo", "2d", 0, 0, 0.5], ["O", "4i", 0, 0.3188, 0], ["O", "4j", 0, 0.2975, 0.5], ["O", "8o", 0.2014, 0, 0.272]], "relaxed_in": "r²SCAN+U (U = 1 eV on Ce and 2.7 eV on Mo)", "starting_structure": "a calculated one from the Alexandria database"}, "values": {"mean_charges_e": {"Ce": 2.43, "Hf": 2.73, "Mo": 2.42, "O": -1.29}, "charges_of_unlike_sites_e": {"O1": -1.33, "O2": -1.3, "O3": -1.27}, "mean_basin_volumes_Å3": {"Ce": 15.5, "Hf": 10.2, "Mo": 10.6, "O": 13.8}}, "ground_state": {"method": "r²SCAN+U", "program": "our DFT code", "energy_above_hull_meV_per_atom": 114, "magnetic_order": "antiferromagnetic"}, "run_times": {"this_property": ["Our DFT code, r²SCAN+U single point with Bader charges (24 atoms, 128 k-points, spin-polarised): 85 s on 16 vCPUs (Intel Xeon)."]}}